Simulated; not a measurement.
{"formula": "CsTlTiF6", "space_group": "P312", "property": "spin–orbit splittings at the band edges", "method": {"name": "r²SCAN with spin–orbit coupling", "program": "dft", "known_error": "In our tests on 11 semiconductors with no atom heavier than tellurium, r²SCAN's split-off energies were typically 5% under the measured ones (in Carrier and Wei, arXiv:cond-mat/0403409), while its gaps are usually too narrow, and its spin splittings have had only one test against measurement (Sakano et al., arXiv:1205.3005)."}, "notes": ["The bands, and so the gap, were made self-consistent with spin–orbit coupling, with no atom moved.", "Coordinates of k are in the reciprocal axes of the conventional cell.", "The remaining notes are on the crystal's structure and ground state.", "The gap of a halide in r²SCAN is typically 25 to 35% too narrow, by our tests."], "values": {"r²SCAN_gap_without_the_coupling_eV": 4.25, "r²SCAN_gap_with_the_coupling_eV": 4.23, "valence_top_at": "H", "conduction_bottom_at": "near k = (0.08, 0, 0.33)", "valence_spin_splitting_meV": 9, "conduction_spin_splitting_meV": 9}, "structure": {"cell": {"a": 6.453, "c": 5.572}, "sites": [["Cs", "1a", 0, 0, 0], ["Tl", "1d", "1/3", "2/3", 0.5], ["Ti", "1f", "2/3", "1/3", 0.5], ["F", "6l", 0.4271, 0.0942, 0.692]], "relaxed_in": "r²SCAN", "starting_structure": "a calculated one from the Alexandria database"}, "ground_state": {"method": "r²SCAN", "program": "dft", "energy_above_hull_meV_per_atom": 52, "magnetic_order": "none"}, "notes_on_the_results": {"notes": ["Without the coupling, neither edge is a threefold level that lies clear of the other bands, so no split-off energy is given.", "Spins at the valence edge: the band's two branches lie 9.2 meV apart. The edge is a valley away from the k-points at which time reversal makes them meet, so it has no linear coefficient.", "Spins at the conduction edge: the band's two branches lie 8.5 meV apart. The edge is a valley away from the k-points at which time reversal makes them meet, so it has no linear coefficient. Of such points the band comes nearest to the edge at A, 6.9 meV higher, near which its branches part by 2αk, with α of 0.08 eV Å along [0 0 1] and next to nothing across it."]}, "run_times": {"this_property": ["r²SCAN+SOC single point with band energies (9 atoms, 4×4×4 k-mesh, with a search for the band edges over many further k-points): 27 s on 16 vCPUs (Intel Xeon)."]}}